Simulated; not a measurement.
{"formula": "PdAgZn4", "space_group": "C2/m", "property": "optical response and colour of a metal", "method": {"name": "r²SCAN", "program": "dft", "known_error": "In our tests on 21 metals, its reflectance near 633 nm missed the measured one by 4 percentage points in the median, but by 19 to 28 in copper, TiN and AuAl₂, and in an earlier test by 38 in VN."}, "notes": ["The spectrum is that of independent particles, without local fields or spin–orbit coupling. The free electrons' damping isn't calculated, but taken as 0.1 eV. The transitions between bands are smeared by 0.1 eV, and their lifetimes, which would smooth peaks and dips, are left out.", "A reflectance is a flat surface's at normal incidence, and the colour is that of its mirror reflection in daylight. They and ε are means over polarisations. The film is free-standing and has that mean ε, and the sunlight is AM1.5G. The sphere is far smaller than the wavelength, and a value for a range is a mean over photon energy. The dip is the lowest clear local minimum from 390 to 750 nm, and its place is only rough.", "The lowest plasmon is taken as the first energy at which ε₁ rises through zero with an ε₂ under 2, or under 5 if that zero is sharp. The strongest peak of energy loss can lie far higher. Over 8 eV ε₁ often grazes zero, so the plasmon can be many eV wide, and another zero could have counted. Its energy hasn't been tested against measurement."], "caution": "The crystal's structure or ground state is in some doubt; see the notes after the results.", "structure": {"cell": {"a": 9.364, "b": 3.231, "c": 6.069, "beta": 108.97}, "sites": [["Pd", "2a", 0, 0, 0], ["Ag", "2c", 0, 0, 0.5], ["Zn", "4i", 0.3288, 0, 0.6754], ["Zn", "4i", 0.3331, 0, 0.156]], "relaxed_in": "r²SCAN", "starting_structure": "a calculated one from the Alexandria database"}, "values": {"unscreened_plasma_energy_of_free_electrons_eV": 7.95, "least_unscreened_plasma_energy_over_polarisations_eV": 7.07, "polarisation_of_plasmon_and_onset": "in the direction in which the crystal conducts best", "lowest_plasmon_eV": 12.05, "interband_onset_eV": null, "reflectance_percent": {"450 nm": 54, "550 nm": 70, "633 nm": 77, "650 nm": 78}, "permittivity_at_633_nm": {"ε1": -16, "ε2": 12}, "dip_in_reflectance": {"wavelength_nm": 400, "reflectance_percent": 49}, "interband_ε2": {"0.5 eV": 38, "0.75 eV": 26, "1 eV": 20, "1.25 eV": 28, "1.5 eV": 18, "2 eV": 11, "3 eV": 9.2, "5 eV": 4.6}, "plasmonic_quality_−ε1/ε2_at_633_nm": 1.4, "colour_CIELAB": {"L*": 87, "a*": 1, "b*": 13, "C*": 13}, "sunlight_absorbed_by_an_opaque_piece_percent": 24, "daylight_through_a_10_nm_film_percent": 34, "width_of_hyperbolic_range_eV": 0.0, "absorption_of_a_small_sphere_in_water_um2_per_um3": {"400 to 700 nm": 22, "700 to 1350 nm": 2.4}, "mean_interband_ε2_from_800_to_2500_nm": 25}, "ground_state": {"method": "r²SCAN", "program": "dft", "energy_above_hull_meV_per_atom": 45, "magnetic_order": "none"}, "notes_on_the_results": {"notes": ["The free electrons' plasma energy is 7.95 eV (8.4 at 9° from c, 8.3 along b and 7.1 nearly perpendicular to the bc plane). The plasmon is given for light polarised in the direction in which the crystal conducts best. With the transitions between bands, the lowest plasmon lies at 12.05 eV, where that polarisation's ε₁ rises through zero and ε₂, with the free electrons' part, is 1.5.", "Up to 8 eV, the mean ε₂ of the transitions between bands has local peaks of 29 at 1.3 eV and 11 at 3.4 eV. For light polarised in the direction in which the crystal conducts best, the ε₂ of the transitions between bands is already over 1 at 0.3 eV, the lowest energy that is looked at, so no onset is given. A clear window, in which it stays under 1 just above the plasmon, is looked for only where the plasmon lies under 5 eV.", "At 633 nm, depending on the polarisation, the reflectance runs from 75 to 79%, a contrast of 3 points by the unrounded values.", "The absorption of a small sphere of it in water has no strong, clear peak between 0.5 and 5 eV, but rises to 115 μm² per μm³ by 5 eV. The sphere's plasmon needs ε₁ near −3.5 and a small ε₂.", "From 3.15 eV to 3.22 eV, ε₁ is negative for one polarisation and positive for another. But to count as hyperbolic it has to be larger in size than ε₂ in both, and no such range is 0.05 eV wide. Within that stretch it comes nearest at 3.20 eV, where ε is −4.7 + 11i along b and 0.04 + 11i perpendicular to the bc plane.", "The remaining notes are on the crystal's structure and ground state.", "The crystal's relaxation moved far from the starting structure."]}, "run_times": {"this_property": ["r²SCAN single point with independent-particle optics (6 atoms, 756 k-points, 77 bands, k·p interpolation between the k-points): 81 s on 4 vCPUs (AMD EPYC)."]}}